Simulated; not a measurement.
{"formula": "Ba3SrNb2O9", "space_group": "P6_3/m", "property": "elastic stiffness", "method": {"name": "r²SCAN, from the stresses under strains of about 1% with the atoms relaxed, at 0 K", "program": "dft", "known_error": "In our tests of r²SCAN on semiconductors and insulators without moments, the bulk modulus was typically 6% from the measured one (167 crystals), and the shear modulus 4%, mostly too high (57)."}, "notes": ["The constants are the independent ones, in Voigt's notation, with x along a and y in the plane of a and b.", "The first three moduli are a polycrystal's, as Hill's means of Reuss's and Voigt's bounds, and they give the sound speeds and the Debye temperature. The hydrostatic bulk modulus is a single crystal's, in the limit of zero pressure. The minimum conductivity is Cahill's estimate of what vibrations alone would carry in the same solid fully disordered, at high temperature, and isn't the crystal's.", "An elastically stable crystal can still have unstable vibrations.", "The remaining notes are on the crystal's structure and ground state.", "In a wide-gap oxide of Ti, V, Nb, Ta, Mo or W, the gap in r²SCAN is typically 0 to 15% below the measured edge of absorption, by our tests."], "structure": {"cell": {"a": 6.077, "c": 15.499}, "sites": [["Ba", "2a", 0, 0, 0.25], ["Ba", "4f", "1/3", "2/3", 0.122], ["Sr", "2b", 0, 0, 0], ["Nb", "4f", "1/3", "2/3", 0.654], ["O", "6h", 0.4754, 0.0425, 0.25], ["O", "12i", 0.1156, 0.354, 0.5993]], "relaxed_in": "r²SCAN", "starting_structure": "a measured one from the Crystallography Open Database"}, "values": {"bulk_modulus_GPa": 90.0, "shear_modulus_GPa": 38.8, "young_modulus_GPa": 102, "poisson_ratio": 0.31, "elastically_stable": true, "elastic_constants_GPa": {"C11": 164, "C12": 76.4, "C13": 63.0, "C33": 104, "C44": 38.2}, "density_g_per_cm3": 5.56, "hydrostatic_bulk_modulus_GPa": 87.0, "bulk_modulus_bounds_GPa": [87.0, 93.0], "shear_modulus_bounds_GPa": [38.3, 39.4], "universal_anisotropy_index": 0.22, "bulk_over_shear_modulus": 2.32, "young_moduli_along_x_y_z_GPa": [114, 114, 71.5], "linear_compressibilities_along_x_y_z_per_TPa": [2.42, 2.42, 6.66], "longitudinal_sound_speed_km_per_s": 5.05, "transverse_sound_speed_km_per_s": 2.64, "mean_sound_speed_km_per_s": 2.96, "debye_temperature_K": 346, "minimum_lattice_thermal_conductivity_W_per_m_K": 0.89}, "ground_state": {"method": "r²SCAN", "program": "dft", "energy_above_hull_meV_per_atom": 0, "magnetic_order": "none"}, "run_times": {"this_property": ["r²SCAN relaxation in a fixed cell for the elastic constants, 3 runs (30 atoms, 50 k-points): from 42 s (4 steps) to 1.8 min (6 steps) on 4 vCPUs (Intel Xeon), summing to 4.0 min.", "r²SCAN relaxation in a fixed cell for the elastic constants, 2 runs (30 atoms, 50 k-points, 6 steps): 5 s each on one H100 GPU.", "Together these used 16 vCPU-minutes and 10 s of an H100."]}}